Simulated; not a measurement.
{"formula": "Ni3Ir", "space_group": "Pm-3m", "property": "plasma frequency and Fermi velocity", "method": {"name": "r²SCAN", "program": "Our DFT code and BoltzTraP2 26.3.1", "known_error": "In our tests on 28 metals, its plasma frequencies missed the measured ones by 13% in the median and were mostly too high, most of all in the magnets Fe and FeSn, at 1.7 and 2.6 times the measured."}, "notes": ["BoltzTraP2 interpolated the bands from 385 irreducible k-points. The sums over the Fermi surface are at 300 K, without spin–orbit coupling. The plasma frequency is Drude's, unscreened. All electrons are taken to have one mean free path λ, which isn't calculated. Correlations that make electrons heavier are left out.", "These are the figures of the magnetic order that is given, and can change much with that order.", "The remaining notes are on the crystal's structure and ground state.", "r²SCAN can give a metal moments that are too large, or that the real one lacks, and can choose the wrong order."], "structure": {"cell": {"a": 3.598}, "sites": [["Ni", "3c", 0, 0.5, 0.5], ["Ir", "1a", 0, 0, 0]], "relaxed_in": "r²SCAN", "starting_structure": "a calculated one from the Alexandria database"}, "values": {"plasma_frequency_eV": 6.27, "rms_fermi_velocity_1e5_m_per_s": 3.61, "resistivity_times_mean_free_path_1e-16_ohm_m2": 5.55, "spin_polarisation_of_current_percent": 18}, "ground_state": {"method": "r²SCAN", "program": "our DFT code", "energy_above_hull_meV_per_atom": 51, "magnetic_order": "ferromagnetic"}, "repeats": [{"of": "a sum over the Fermi surface", "report": ["Fermi surface at 300 K, on the structure that our DFT code relaxed, by BoltzTraP2 on VASP's bands in r²SCAN without spin–orbit coupling.", "The plasma frequency is 6.30 eV in all directions. The root-mean-square velocity is 3.64 × 10⁵ m/s.", "With one mean free path for all electrons, the resistivity times that path is 5.54 × 10⁻¹⁶ Ω m² in all directions.", "The mean plasma frequency is 4.85 eV for the majority spin and 4.02 eV for the minority spin, which add in squares. In this sum the two have 0.28 and 1.05 states per eV and atom, with root-mean-square velocities of 6.12 and 2.61 × 10⁵ m/s. With one relaxation time, the current's spin polarisation is 19%, in favour of the majority spin.", "Each run chooses its own uniform k-mesh, which here has 11,664 points, so part of any difference from another run may be the mesh's."], "run_times": {"this_calculation": ["BoltzTraP2, band interpolation and Boltzmann transport, 3 runs (4 atoms, 17 bands): from 29 s (385 irreducible k-points) to 33 s (168 irreducible k-points) on 4 vCPUs (AMD EPYC), summing to 92 s."]}}], "notes_on_the_results": {"notes": ["The mean plasma frequency is 4.81 eV for the majority spin and 4.02 eV for the minority spin, which add in squares. In these sums the two spins have 0.27 and 1.07 states per eV and atom, with root-mean-square velocities of 6.13 and 2.60 × 10⁵ m/s. With one relaxation time, the current's spin polarisation is 18%, in favour of the majority spin.", "The remaining notes are on the crystal's structure and ground state.", "Another structure of this formula, one from Alexandria in space group Pnma, lies 36 meV per atom below the crystal."]}, "run_times": {"this_property": ["Our DFT code, r²SCAN single point with band energies, 5 runs (4 atoms, 4,394 k-points, spin-polarised): from 9 s (bands at 70 k-points) to 45 s (bands at 320 k-points) on 4 vCPUs, summing to 2.4 min.", "BoltzTraP2, band interpolation and Boltzmann transport, 3 runs (4 atoms, 17 bands): from 32 s (70 irreducible k-points) to 34 s (385 irreducible k-points) on 4 vCPUs (Intel Xeon), summing to 98 s.", "Together these used 16 vCPU-minutes."]}}